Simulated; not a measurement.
{"formula": "CaI2", "space_group": "P-3m1", "property": "relaxed structure and ground state", "method": {"name": "AM05", "program": "VASP 6.6.1", "in_general": "The crystal is relaxed with density functional theory in VASP, a plane-wave PAW code, using AM05, a GGA functional, with spin. DFT starts from a learned potential's guess (PET-MAD or PET-OMat) where that lies near the starting structure, and from the starting structure too where the guess goes far. A few collinear magnetic orders are tried wherever a moment survives, and the relaxation keeps the starting symmetry unless such an order lowers it. All this is at 0 K, for perfectly ordered crystals, without zero-point energy, spin–orbit coupling, a Hubbard U or long-range dispersion forces. VASP gives the energies, forces and stresses, and our own optimiser moves the atoms and the cell, with the stress corrected for the finite cutoff.", "caveats": ["Spin–orbit coupling, which is left out, may narrow this gap. In our tests on 207 iodides, pooled over methods from PBE and r²SCAN to hybrids and G₀W₀, it took 0.2 eV off the gap in the median, and up to 0.5."]}, "caution": "Some of these results are doubtful; see the notes after them.", "structure": {"cell": {"a": 4.496, "c": 10.939}, "sites": [["Ca", "1a", 0, 0, 0], ["I", "2d", "1/3", "2/3", 0.1597]], "relaxed_in": "AM05", "starting_structure": "a calculated one from the Materials Project", "before_relaxation": {"space_group": "P-3m1", "cell": {"a": 4.529, "c": 7.21}, "sites": [["Ca", "1a", 0, 0, 0], ["I", "2d", "1/3", "2/3", 0.2443]]}}, "values": {"volume_Å3_per_atom": 63.83, "density_g_per_cm3": 2.55, "formation_energy_eV_per_atom": -1.615, "band_gap_eV": 3.88, "least_direct_gap_eV": 4.4, "magnetic_order": "none"}, "notes_on_the_results": {"notes": ["Relaxed CaI₂: space group P-3m1, 3 atoms in the primitive cell, 63.83 Å³ per atom, 2.55 g/cm³", "Neighbours: Ca has 6 I at 3.13 Å [CaI₆ octahedron]. I has 3 Ca at 3.13 Å.", "The strongest bonds, judged by their lengths, form layers, and the shortest contact between those is I–I at 7.89 Å.", "DFT ends in this structure from a learned potential's guess, which lay near the starting structure.", "Formation energy: −1.615 eV per atom, from fcc Ca (space group Fm-3m) and solid I₂ (space group Cmce).", "Magnetism: no moments survive from a start with parallel spins.", "Band gap (AM05): 3.88 eV, indirect, from Γ to L. The least direct gap is 4.40 eV, at a point near k = (0, 0.33, 0.38). Spin–orbit coupling, which is left out, may narrow this gap. In our tests on 207 iodides, pooled over methods from PBE and r²SCAN to hybrids and G₀W₀, it took 0.2 eV off the gap in the median, and up to 0.5. Here k is in the reciprocal axes of the conventional cell."], "on_the_method": {"caveats": ["Its layers, chains or molecules are all but unbound in this functional, so its volume probably depends on where the relaxation stopped."]}}, "run_times": {"this_calculation": ["VASP, AM05 single point (3 atoms, 48 k-points, spin-polarised, light settings): 10 s on 16 vCPUs (Intel Xeon).", "The learned potential PET-OMat, finite-difference Hessian to precondition DFT's relaxation, 4 runs (3 atoms): 9 to 11 s each on 4 vCPUs (AMD EPYC), summing to 42 s.", "VASP, AM05 relaxation, 4 runs (3 atoms): from 88 s (36 k-points, 6 steps) to 8.1 min (144 k-points, 12 steps) on 16 vCPUs, summing to 14 min.", "VASP, AM05 single point with band energies (3 atoms, 75 k-points, bands at 102 k-points): 39 s on 16 vCPUs (Intel Xeon).", "Together these used 4.0 vCPU-hours."]}}